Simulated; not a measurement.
{"formula": "Ce5Y3N8", "space_group": "R-3m", "property": "orbital make-up of the electronic states", "method": {"name": "r²SCAN, with Löwdin's projections of the states", "program": "our DFT code", "known_error": "In our tests on 61 crystals, our DFT code and VASP agreed within 0.05 eV on a centre and 1 point on a share nine times in ten, but another choice of orbitals often changes a share by 10 to 60% of itself, and typically moves a centre by 0.1 eV, or by 0.3 for an early metal's d and 0.7 for a metal's p."}, "notes": ["Our DFT code projects the states on free atoms' orbitals, made orthogonal by Löwdin's method, and our own script averages over energy, so counts and shares are approximate.", "A shell's centre is the mean energy of the middle 80% of its filled states, over all its element's atoms, and its marks are the means around their 10% and 90% points. Its count includes its share of the bonds, so a formally empty shell has one too.", "What a shell has below the lowest energy that is counted, as in the 2s bands of N, O and F, is left out, so its count can be short.", "Energies are from the Fermi level, and states are counted down to −12 eV. A shell may have gaps between its marks, so its centre is a mean and needn't be a level. Weight in a distant band can pull a mark far out, and the centre too.", "Densities of states are of both spins, and are converged to about 5%, except beside narrow peaks and in dips. Those at the Fermi level are averaged over about 0.1 eV, so beside a steep edge they take in its tail.", "The rest of the states lies in shells that aren't named, such as most elements' outer s, or in no orbital, as between the atoms. Most metals' empty p shells aren't projected on, so their neighbours' counts and shares take in part of that weight.", "The d shells of Ce and Y are wide enough to take in part of the neighbours' states, so their weight in the filled states and at the Fermi level can be too high.", "These states are calculated without spin–orbit coupling, which would split Ce 4f.", "The remaining notes are on the crystal's structure and ground state.", "r²SCAN leaves the 4f electron of trivalent Ce at the Fermi level, which can make an insulator a metal. A partly filled 4f shell has several states in r²SCAN, and a calculation can end in one that is up to 0.1 eV per atom above the lowest.", "r²SCAN can give a metal moments that are too large, or that the real one lacks, and can choose the wrong order."], "caution": "The crystal's structure or ground state is in some doubt; see the notes after the results.", "structure": {"cell": {"a": 7.084, "c": 17.394}, "sites": [["Ce", "3a", 0, 0, 0], ["Ce", "3b", 0, 0, 0.5], ["Ce", "9d", 0.5, 0, 0.5], ["Y", "9e", 0.5, 0, 0], ["N", "6c", 0, 0, 0.2512], ["N", "18h", 0.1652, 0.8348, 0.585]], "relaxed_in": "r²SCAN", "starting_structure": "a calculated one from the Alexandria database"}, "values": {"filled_shells": {"Ce 5d": {"electrons_per_atom": 1.6, "centre_eV": -3.02, "lower_mark_eV": -4.3, "upper_mark_eV": -0.9}, "Ce 4f": {"electrons_per_atom": 1.0, "centre_eV": -1.06, "lower_mark_eV": -3.1, "upper_mark_eV": 0.0}, "Y 4d": {"electrons_per_atom": 1.4, "centre_eV": -2.85, "lower_mark_eV": -4.1, "upper_mark_eV": -0.9}, "N 2p": {"electrons_per_atom": 4.0, "centre_eV": -2.96, "lower_mark_eV": -4.1, "upper_mark_eV": -2.1}}, "states_at_the_fermi_level_per_eV_per_atom": 0.74, "mean_states_per_eV_per_atom_in_ranges_from_the_fermi_level": {"−1.5 to 0 eV": 0.21, "−0.3 to 0 eV": 0.49, "0 to 0.3 eV": 0.61, "0 to 1.5 eV": 2.35}, "shares_at_the_fermi_level_percent": {"Ce 4f": 81, "Ce 5d": 10, "Y 4d": 6, "N 2p": 2, "the rest": 1}, "states_at_the_fermi_level_per_eV_per_atom_of_its_element": {"Ce 5d": 0.24, "Ce 4f": 1.93, "Y 4d": 0.23, "N 2p": 0.033}}, "ground_state": {"method": "r²SCAN", "program": "our DFT code", "energy_above_hull_meV_per_atom": 18, "magnetic_order": "antiferromagnetic", "kind_of_order_is_decided_in_this_method": false}, "notes_on_the_results": {"notes": ["Within 1.5 eV of the Fermi level the density of states, per eV and atom and averaged over about 0.1 eV, is highest (4.39) at +1.05 eV. It stays above half of that from +0.73 to +1.48 eV. Unaveraged, it is under 0.002, as in a gap or a very light band, from about −1.52 to −1.12 eV.", "The remaining notes are on the crystal's structure and ground state.", "The magnetic order is undecided, since the lowest states are too close to rank with confidence."]}, "run_times": {"this_property": ["Our DFT code, r²SCAN single point with density of states (32 atoms, 6×6×6 k-mesh, 11×11×11 k-mesh for the density of states, spin-polarised): 13 min on 16 vCPUs (Intel Xeon)."]}}